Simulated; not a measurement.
{"formula": "V4CAs2N", "space_group": "P-3m1", "property": "optical response and colour of a metal", "method": {"name": "r²SCAN", "program": "dft", "known_error": "In our tests on 21 metals, its reflectance near 633 nm missed the measured one by 4 percentage points in the median, but by 19 to 28 in copper, TiN and AuAl₂, and in an earlier test by 38 in VN."}, "notes": ["The spectrum is that of independent particles, without local fields or spin–orbit coupling. The free electrons' damping isn't calculated, but taken as 0.1 eV. The transitions between bands are smeared by 0.1 eV, and their lifetimes, which would smooth peaks and dips, are left out.", "A reflectance is a flat surface's at normal incidence, and the colour is that of its mirror reflection in daylight. They and ε are means over polarisations. The film is free-standing and has that mean ε, and the sunlight is AM1.5G. The sphere is far smaller than the wavelength, and a value for a range is a mean over photon energy.", "These are the figures of the magnetic order that is given, and can change much with that order. The plasma energy and colour can be far off if the moments are false.", "The lowest plasmon is taken as the first energy at which ε₁ rises through zero with an ε₂ under 2, or under 5 if that zero is sharp. The strongest peak of energy loss can lie far higher. Over 8 eV ε₁ often grazes zero, so the plasmon can be many eV wide, and another zero could have counted. Its energy hasn't been tested against measurement.", "The remaining notes are on the crystal's structure and ground state.", "r²SCAN can give a metal moments that are too large, or that the real one lacks, and can choose the wrong order."], "structure": {"cell": {"a": 3.097, "c": 11.405}, "sites": [["V", "2d", "1/3", "2/3", 0.0908], ["V", "2d", "1/3", "2/3", 0.4122], ["C", "1a", 0, 0, 0], ["As", "2d", "1/3", "2/3", 0.7503], ["N", "1b", 0, 0, 0.5]], "relaxed_in": "r²SCAN", "starting_structure": "a calculated one from the Open Quantum Materials Database"}, "values": {"unscreened_plasma_energy_of_free_electrons_eV": 3.25, "least_unscreened_plasma_energy_over_polarisations_eV": 3.13, "polarisation_of_plasmon_and_onset": "none, as they are those of the mean ε", "lowest_plasmon_eV": 21.95, "interband_onset_eV": null, "reflectance_percent": {"450 nm": 47, "550 nm": 54, "633 nm": 56, "650 nm": 56}, "permittivity_at_633_nm": {"ε1": -1.3, "ε2": 21}, "interband_ε2": {"0.5 eV": 79, "0.75 eV": 48, "1 eV": 44, "1.25 eV": 40, "1.5 eV": 32, "2 eV": 21, "3 eV": 15, "5 eV": 12}, "plasmonic_quality_−ε1/ε2_at_633_nm": 0.06, "colour_CIELAB": {"L*": 78, "a*": 0, "b*": 6, "C*": 6}, "sunlight_absorbed_by_an_opaque_piece_percent": 42, "daylight_through_a_10_nm_film_percent": 24, "width_of_hyperbolic_range_eV": 0.0, "absorption_of_a_small_sphere_in_water_um2_per_um3": {"400 to 700 nm": 14, "700 to 1350 nm": 4.3}, "mean_interband_ε2_from_800_to_2500_nm": 47}, "ground_state": {"method": "r²SCAN", "program": "dft", "energy_above_hull_meV_per_atom": 87, "magnetic_order": "antiferromagnetic"}, "notes_on_the_results": {"notes": ["The free electrons' plasma energy is 3.25 eV (3.1 across c and 3.5 along c). The mean ε₁ first rises through zero at 0.44 eV, but with an ε₂ of 86 that is too damped to count as a plasmon. The lowest zero that is sharp, or has little loss, is the plasmon at 21.95 eV.", "The mean ε₂ of the transitions between bands is already over 1 at 0.3 eV, the lowest energy that is looked at, so no onset is given. A clear window, in which it stays under 1 just above the plasmon, is looked for only where the plasmon lies under 5 eV.", "At 633 nm, by axis, ε is 4.4 + 19i across c and −13 + 25i along c. Depending on the polarisation, it reflects 50% across c and 68% along c, a contrast of 18 points.", "The absorption of a small sphere of it in water has no strong, clear peak between 0.5 and 5 eV, but rises to 40 μm² per μm³ by 5 eV. The sphere's plasmon needs ε₁ near −3.5 and a small ε₂.", "From 1.30 eV to 3.27 eV, ε₁ is negative for one polarisation and positive for another, and that is the widest of several such stretches. But to count as hyperbolic it has to be larger in size than ε₂ in both, and no such range is 0.05 eV wide. Within that stretch it comes nearest at 2.82 eV, where ε is 7.0 + 14i across c and −5.5 + 11i along c."]}, "run_times": {"this_property": ["r²SCAN single point with independent-particle optics (8 atoms, 1,152 k-points, 100 bands, k·p interpolation between the k-points, spin-polarised): 55 s on 16 vCPUs (AMD EPYC)."]}}